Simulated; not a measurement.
{"formula": "Ba2Cu3O4F2", "space_group": "I4/mmm", "property": "orbital make-up of the electronic states", "method": {"name": "r²SCAN+U (U = 3 eV on Cu), with Löwdin's projections of the states", "program": "our DFT code", "known_error": "In our tests on eleven compounds of Cr to Ni, VASP's U, which acts on other orbitals than our DFT code's, gave the d states 1 to 9 points more of the valence edge, in one made the lowest empty state another band's, and moved the d states' centre up by up to 0.4 eV and the anion's p down by up to 0.6 in the five where those were compared, while another choice of orbitals often changes a share by 10 to 60% of itself."}, "notes": ["Our DFT code projects the states on free atoms' orbitals, made orthogonal by Löwdin's method, and our own script averages over energy, so counts and shares are approximate.", "A shell's centre is the mean energy of the middle 80% of its filled states, over all its element's atoms, and its marks are the means around their 10% and 90% points. Its count includes its share of the bonds, so a formally empty shell has one too.", "What a shell has below the lowest energy that is counted, as in the 2s bands of N, O and F, is left out, so its count can be short.", "Energies are from the valence-band top, and states are counted down to −12 eV, or −17 for Ba 5p. A shell may have gaps between its marks, so its centre is a mean and needn't be a level. Weight in a distant band can pull a mark far out, and the centre too.", "The U lowers the filled states of the shell that it acts on and raises the empty ones, so these figures depend on its size.", "The shares of the highest filled and the lowest empty state are means over any states that are degenerate with them. Those within 0.3 eV can differ, since a flatter band nearby can outweigh that state.", "The rest of the states lies in shells that aren't named, such as most elements' outer s, or in no orbital, as between the atoms. Most metals' empty p shells aren't projected on, so their neighbours' counts and shares take in part of that weight.", "The empty d shell of Ba is projected on for the shares, and not for the counts.", "The d shell of Ba is wide enough to take in part of the neighbours' states, so its weight in the filled states can be too high.", "These states are calculated without spin–orbit coupling, which would split Ba 5p.", "The remaining notes are on the crystal's structure and ground state.", "In our tests on ten oxides and oxychlorides of divalent Cu, the gap in r²SCAN with a U missed measured ones by 0.4 eV on average, and was from 1.0 too narrow to 0.4 too wide.", "r²SCAN+U can choose the wrong magnetic order, or give one to a crystal that really has none."], "caution": "The crystal's structure or ground state is in some doubt; see the notes after the results.", "structure": {"cell": {"a": 5.478, "c": 10.694}, "sites": [["Ba", "4e", 0, 0, 0.3176], ["Cu", "2a", 0, 0, 0], ["Cu", "4c", 0, 0.5, 0], ["O", "8h", 0.2477, 0.2477, 0], ["F", "4d", 0, 0.5, 0.25]], "relaxed_in": "r²SCAN+U (U = 3 eV on Cu)", "starting_structure": "a calculated one from the Open Quantum Materials Database"}, "values": {"filled_shells": {"Ba 5p": {"electrons_per_atom": 5.9, "centre_eV": -12.26, "lower_mark_eV": -12.5, "upper_mark_eV": -11.5}, "Cu 3d": {"electrons_per_atom": 9.2, "centre_eV": -4.23, "lower_mark_eV": -6.2, "upper_mark_eV": -2.1}, "O 2p": {"electrons_per_atom": 5.2, "centre_eV": -3.37, "lower_mark_eV": -6.3, "upper_mark_eV": -1.3}, "F 2p": {"electrons_per_atom": 5.7, "centre_eV": -4.47, "lower_mark_eV": -5.1, "upper_mark_eV": -3.6}}, "shares_within_0.3_eV_of_the_valence_band_top_percent": {"O 2p": 75, "Cu 3d": 21, "Ba 5d": 2, "the rest": 3}, "shares_within_0.3_eV_of_the_conduction_band_bottom_percent": {"Cu 3d": 69, "O 2p": 17, "F 2p": 1, "the rest": 13}, "shares_of_the_highest_filled_state_percent": {"O 2p": 77, "Cu 3d": 21, "Ba 5d": 1, "the rest": 2}, "shares_of_the_lowest_empty_state_percent": {"Cu 3d": 71, "O 2p": 12, "F 2p": 1, "the rest": 15}, "other_spins_edge_below_the_valence_band_top_eV": 0.76, "other_spins_edge_above_the_conduction_band_bottom_eV": 0.02, "top_and_bottom_have_opposite_spins": false}, "ground_state": {"method": "r²SCAN+U", "program": "our DFT code", "energy_above_hull_meV_per_atom": 30, "magnetic_order": "ferrimagnetic", "kind_of_order_is_decided_in_this_method": false}, "notes_on_the_results": {"notes": ["The highest energy at which Ba 5p holds most of the states is −11.98 eV, and the next band begins 4.25 eV above that.", "The remaining notes are on the crystal's structure and ground state.", "The magnetic order is undecided, since the lowest states are too close to rank with confidence.", "The electrons with a U may settle in several states, and this is the lowest that a search found in this cell."]}, "run_times": {"this_property": ["Our DFT code, r²SCAN+U single point with density of states, 2 runs (11 atoms, 6×6×6 k-mesh, 12×12×12 k-mesh for the density of states, spin-polarised): 39 to 44 s each on 16 vCPUs (AMD EPYC).", "Of these, the runs added for the analysis of the shells (methods run: r²SCAN+U) used 10 vCPU-minutes.", "Of these, the runs added for the analysis of the band edges (methods run: r²SCAN+U) used 12 vCPU-minutes.", "A calculation may also rest on runs that weren't added for it."]}}